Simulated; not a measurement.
{"formula": "LiBa2CuH6", "space_group": "Fm-3m", "property": "band gap", "method": {"name": "HSE06, without phonons or spin–orbit coupling, but for the values that name the coupling", "program": "dft", "known_error": "In our tests on 80 compounds of Cu or Ag, HSE06 missed the measured gap by 0.35 eV on average, and was usually too narrow."}, "structure": {"cell": {"a": 7.926}, "sites": [["Li", "4a", 0, 0, 0], ["Ba", "8c", 0.25, 0.25, 0.25], ["Cu", "4b", 0.5, 0.5, 0.5], ["H", "24e", 0.2635, 0, 0]], "relaxed_in": "r²SCAN", "starting_structure": "a calculated one from the Alexandria database"}, "values": {"band_gap_eV": 1.97, "gap_type": "direct", "valence_top_at": "X", "conduction_bottom_at": "X", "least_direct_gap_eV": 1.97, "band_gap_with_spin_orbit_eV": 1.97}, "ground_state": {"method": "r²SCAN", "program": "dft", "energy_above_hull_meV_per_atom": 38, "band_gap_eV": 1.22, "magnetic_order": "none"}, "notes_on_the_results": {"notes": ["Spin–orbit coupling doesn't change the gap in r²SCAN on this structure, and so is taken not to change HSE06's."]}, "run_times": {"this_property": ["HSE06 single point with band energies (10 atoms, 5×5×5 k-mesh, bands at 1 k-point): 14 s on 16 vCPUs (Intel Xeon).", "r²SCAN+SOC single point with band energies (10 atoms, 4×4×4 k-mesh, with a search for the band edges over many further k-points): 12 s on 16 vCPUs (Intel Xeon).", "Together these used 6.9 vCPU-minutes.", "Of these, the runs added for a study of the band edges with spin–orbit coupling (methods run: r²SCAN+SOC) used 3.2 vCPU-minutes.", "A calculation may also rest on runs that weren't added for it."]}}